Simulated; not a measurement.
{"property": "formation energy and charge levels of a defect in a 2D semiconductor or insulator", "host": "monolayer PtSe₂ (1T)", "formula": "PtSe2", "defect": "Pd on a site of Pt beside P on a site of Se", "symbol": "Pd_Pt–P_Se", "series": ["Atoms on a site of Pt, beside P on a site of Se, in monolayer PtSe₂, with what is put in changing", "Monolayers with Pd on the site of a cation beside P on the site of an anion, with the host changing"], "method": "Plane-wave PAW DFT in our DFT code, on a free-standing monolayer that repeats only in its plane, with no symmetry and no vibrations. r²SCAN+rVV10 made 65 rough relaxations in a cell of 36 sites at one k-point, from different sites, remade bonds, random moves and net spins, and from the lowest neutral shapes among 120 relaxations in a learned potential. The search had no starts from the learned potential PET-MAD. In 3,051 other cases its starts gave a neutral form over 0.1 eV (4% of a typical gap) below the other first starts' in 1.0%, and such a form of another defect in 2.4%. That test covered only neutral states. r²SCAN+rVV10 relaxed the lowest few at each charge in the main cell of 75 sites at Γ, and HSE06, which has no dispersion here, relaxed the lowest few of those, and each charge's shape at the next. r²SCAN+rVV10 also tried HSE06's lowest. rev-vdW-DF2 relaxed only r²SCAN+rVV10's lowest, or failing that HSE06's. Each of these three functionals has its own lattice, which is held. Forces were brought under 0.025 eV/Å. The charges from −2 to +2 were tried. The screened hybrid is a single point on HSE06's structure. It is r²SCAN with a share of exact exchange that follows the sheet's calculated screening, from 6% at short range to 100% at long range. Spin–orbit coupling is only in the values that name it, which are single points with any moment along the normal. Each listed charge's lowest state in the main cell was tested by our DFT code's search for lower electronic states. A charged cell is corrected to a lone defect by our own form of the dielectric-slab correction (after Komsa and others, Phys. Rev. X 4, 031044), with r²SCAN+rVV10's static polarisabilities and the far atoms' potentials.", "lab_check_and_known_error": "This kind missed its lab check for levels, sites and ionisation energies, and passed it for the type of doping. The levels were measured by tunnelling in Mo and W dichalcogenides on substrates, while these sheets are free, and are themselves uncertain by 0.1 to 0.35 eV. With spin–orbit shifts added, HSE06's one-electron levels missed 21 measured depths by 0.30 eV on average (14% of the gap, against a mark of 10%), mostly by being shallower, and ordered 87% of clearly different pairs rightly. Its charge transition levels missed 12 by 0.29 eV (15%), the screened hybrid's by 0.27 (14%), and both ordered only 55% rightly. HSE06 had the measured type of doping in 24 of 26 cases, and the site, shape or spin in 10 of 14, some of them measured on thicker crystals, and two hosts' ionisation energies missed by 3% on average. Before doubtful measurements were set aside those were 25 of 29, 10 of 15 and, for three hosts, 6%. No formation energy was checked against a measurement. In r²SCAN+rVV10, and mostly in Mo and W dichalcogenides, a cell about twice as large moved formation energies and levels by 0.02 eV on average (under 1% of the mean energy or gap), though a shallow carrier's can move by 0.2. In that functional VASP repeated 49 formation energies to 0.02 eV on average (0.7% of their mean size), and 99 levels to under 0.01 eV (0.3% of the gap). In 59 cases from across this kind, a search with three times the starts found an HSE06 state that was over 0.1 eV lower (4% of a typical gap) at 10 of 195 charges, by up to 0.85 eV, though at none in a Mo or W dichalcogenide.", "definitions": "A defect counts as named while its guests stay near their sites and no other atom leaves its own by most of a bond. Other defects of the same atoms, such as swaps, weren't searched in full. Charge transition levels are thermodynamic, between the lowest shapes and spins found at each charge, and include the weakly screened energy of charging a sheet in vacuum. Of the band gaps, only the screened hybrid's and G₀W₀'s have that energy too, so a level just beyond another method's edge (a negative depth) can be inside a free sheet's gap. The screened hybrid's depths can be a few tenths of an eV too large, as its gap is mostly wider than G₀W₀'s and lacks spin–orbit coupling. A substrate or a dielectric would narrow the gap, and make donors and acceptors shallower. A carrier spreads over the cell if its mean weight on the outer half of the atoms is over 60% of that on all. A charge that is only such a carrier isn't counted, and a method that doesn't hold a charge has no value for its levels. A defect that is positive at mid-gap acts as a donor, and one that is negative as an acceptor, while a neutral one may still be a deep trap. There two charges are given where a level lies within 0.1 eV, and a neutral defect's spread carrier counts as given up. The screening length is 2π times the in-plane polarisability. One-electron levels are Kohn–Sham eigenvalues above that method's valence band, aligned by the far atoms with no charge correction. They're among the ten bands on either side of the last filled one, less those that spread over the cell. Without spin or spin–orbit coupling each holds two electrons. HSE06's solid reservoirs have r²SCAN+rVV10's cells, which are scaled to its own minimum unless they hold layers, chains or molecules. In a limit that is rich in one of the host's elements, the monolayer sets the other's, and no further compound is considered. A method in which the monolayer is unstable against its elements has no such limits. Heights count from the bent sheet, and nearest atoms are in Å from the defect's middle, with z along the normal. Moments are Hirshfeld's. A small v is a vacancy.", "notes": ["HSE06 suits metals poorly, so its formation energies that rest on metallic Pt are less sure, though the levels don't rest on that. In HSE06, r²SCAN+rVV10 and rev-vdW-DF2 that metal has a cohesion of about 4.9, 6.1 and 5.9 eV an atom.", "HSE06 suits metals poorly, so its formation energies that rest on metallic Pd are less sure, though the levels don't rest on that. In HSE06, r²SCAN+rVV10 and rev-vdW-DF2 that metal has a cohesion of about 3.0, 4.4 and 4.0 eV an atom.", "At the charge +2, r²SCAN+rVV10 didn't hold a further hole at the defect.", "In r²SCAN+rVV10 the level to the charge -2 lies well inside the conduction band, and isn't listed.", "In HSE06 the charge +1 is stable over less than 0.15 eV, which is within the method's error."], "host_values": {"lattice_constants_Å": {"HSE06": [3.692], "r²SCAN+rVV10": [3.684], "rev-vdW-DF2": [3.719]}, "bonds_in_HSE06_Å": {"Pt–Se": [2.5]}, "band_gap_eV": {"HSE06": 1.98, "screened hybrid": 2.47, "r²SCAN+rVV10": 1.57, "rev-vdW-DF2": 1.3, "r²SCAN+rVV10 with spin–orbit coupling": 1.4, "G₀W₀ from r²SCAN, on HSE06's structure": 2.35}, "valence_band_from_the_vacuum_eV": {"HSE06": -6.13, "screened hybrid": -6.44, "r²SCAN+rVV10": -5.95, "rev-vdW-DF2": -5.86, "r²SCAN+rVV10 with spin–orbit coupling": -5.75}, "static_screening_length_in_r²SCAN+rVV10_Å": 45.9, "formation_energy_eV_per_formula_unit": {"HSE06": -1.55, "r²SCAN+rVV10": -1.06, "rev-vdW-DF2": -0.88}}, "formation_energy_when_neutral_eV": {"from fcc Pd, black P, fcc Pt and solid Se (P3_121)": {"HSE06": 1.62, "r²SCAN+rVV10": 1.44, "rev-vdW-DF2": 1.26}, "on the two limits": "They are lower bounds, since a guest's own compounds with the host's elements may form first, which can raise them by several eV.", "Pt-rich, with Pd from fcc Pd and P from black P": {"HSE06": 0.85, "r²SCAN+rVV10": 0.91, "rev-vdW-DF2": 0.82}, "Se-rich, with Pd from fcc Pd and P from black P": {"HSE06": 0.07, "r²SCAN+rVV10": 0.38, "rev-vdW-DF2": 0.38}}, "energy_to_part_it_into_its_two_neutral_defects_eV": {"HSE06": -0.03, "r²SCAN+rVV10": -0.05, "rev-vdW-DF2": -0.04}, "charge_with_the_Fermi_level_at_mid_gap": {"HSE06": "0", "screened hybrid": "0", "r²SCAN+rVV10": "0", "rev-vdW-DF2": "0"}, "charges_stable_within_the_gap": {"HSE06": [1, 0, -1], "screened hybrid": [1, 0, -1]}, "charge_transition_levels": [{"transition": "(+1/0)", "from_the_vacuum_eV": {"HSE06": -6.01, "screened hybrid": -6.01, "r²SCAN+rVV10": -5.96, "rev-vdW-DF2": -5.86, "r²SCAN+rVV10 with spin–orbit coupling": -5.95}, "above_the_valence_band_eV": {"HSE06": 0.13, "screened hybrid": 0.43, "r²SCAN+rVV10": -0.01, "rev-vdW-DF2": 0.0, "r²SCAN+rVV10 with spin–orbit coupling": -0.2}, "below_the_conduction_band_eV": {"HSE06": 1.85, "screened hybrid": 2.04, "r²SCAN+rVV10": 1.58, "rev-vdW-DF2": 1.3, "r²SCAN+rVV10 with spin–orbit coupling": 1.6}}, {"transition": "(0/-1)", "from_the_vacuum_eV": {"HSE06": -5.02, "screened hybrid": -5.01, "r²SCAN+rVV10": -4.99, "rev-vdW-DF2": -5.01, "r²SCAN+rVV10 with spin–orbit coupling": -4.97}, "above_the_valence_band_eV": {"HSE06": 1.11, "screened hybrid": 1.43, "r²SCAN+rVV10": 0.96, "rev-vdW-DF2": 0.86, "r²SCAN+rVV10 with spin–orbit coupling": 0.78}, "below_the_conduction_band_eV": {"HSE06": 0.87, "screened hybrid": 1.05, "r²SCAN+rVV10": 0.61, "rev-vdW-DF2": 0.45, "r²SCAN+rVV10 with spin–orbit coupling": 0.62}}], "agreement_of_the_methods": "HSE06, r²SCAN+rVV10 and rev-vdW-DF2 agree on the sign of the formation energy from the elements, and span 0.36 eV, or 22% of the largest. HSE06, screened hybrid, r²SCAN+rVV10 and rev-vdW-DF2 agree on its charge at mid-gap. From the vacuum, the 4 functionals' (+1/0) levels span 0.15 eV, or 8% of HSE06's gap. From the vacuum, the 4 functionals' (0/-1) levels span 0.03 eV, or 2% of HSE06's gap.", "states": [{"charge": 1, "method": "HSE06", "net_spin_μB": 0, "structure": "One Pd lies 0.05 Å sideways from a site of Pt, with 1 P at 2.28 Å and 5 Se at 2.49 (×2) and 2.52 (×3) Å. One P lies 0.63 Å inwards from a site of Se, with 2 Pt at 2.26 Å and 1 Pd at 2.28 Å. The two sites are 2.50 Å apart. The Pd and the P are 2.29 Å apart.", "Bader_charges_e": ["Pd +0.17", "P +0.42"], "one_electron_levels_in_the_gap_eV": {"HSE06": ["0.86: empty, 46% on Se, 28% on P, 17% on Pt, 8% on Pd", "1.65: empty, 65% on Se, 21% on Pd, 14% on Pt", "1.86: empty, 56% on Se, 32% on Pt, 6% on P, 5% on Pd"], "r²SCAN+rVV10 with spin–orbit coupling": ["0.34 (×2): empty", "1.02 (×2): empty", "1.28 (×2): empty"]}, "charge_correction_eV": 0.75, "nearest_atoms": ["Pd 0.00 -1.09 -0.08", "P 0.00 1.09 0.62", "Pt -1.86 2.18 -0.06", "Pt 1.86 2.18 -0.07", "Se 1.83 -2.11 1.26", "Se -1.83 -2.11 1.26", "Se 1.87 0.01 -1.37", "Se 0.00 -3.26 -1.37", "Se -1.87 0.01 -1.37", "Se 0.00 3.28 -1.38", "Pt 1.85 -4.25 -0.02", "Pt -1.85 -4.25 -0.02", "Se 3.68 1.12 1.26", "Se -3.68 1.12 1.27", "Se 1.86 4.28 1.27", "Se -1.86 4.28 1.27", "Pt -3.69 -1.04 -0.02", "Pt 3.69 -1.04 -0.02"], "next_states_found": [{"higher_by_eV": {"HSE06": 0.26}, "net_spin_μB": 2, "structure": "One Pd lies on a site of Pt, with 1 P at 2.36 Å and 5 Se at 2.49 (×4) and 2.62 Å. One P lies 0.38 Å inwards from a site of Se, with 2 Pt at 2.31 Å and 1 Pd at 2.36 Å. The two sites are 2.50 Å apart. The Pd and the P are 2.36 Å apart."}]}, {"charge": 0, "method": "HSE06", "net_spin_μB": 1, "structure": "One Pd lies on a site of Pt, with 1 P at 2.33 Å and 5 Se at 2.50 (×4) and 2.57 Å. One P lies 0.40 Å inwards from a site of Se, with 2 Pt at 2.32 Å and 1 Pd at 2.33 Å. The two sites are 2.50 Å apart. The Pd and the P are 2.33 Å apart.", "largest_moments_μB": ["P 0.41", "Se 0.10", "Pt 0.06", "Pt 0.06", "Pd 0.06", "Se 0.06", "Se 0.06"], "Bader_charges_e": ["Pd +0.19", "P +0.30"], "one_electron_levels_in_the_gap_eV": {"HSE06": ["0.16: up, filled, 62% on Se, 22% on P, 12% on Pt", "1.83: up, empty, 63% on Se, 19% on Pt, 18% on Pd", "0.09: down, filled, 82% on Se, 11% on Pt, 6% on P", "1.14: down, empty, 44% on Se, 30% on P, 18% on Pt, 9% on Pd", "1.85: down, empty, 63% on Se, 20% on Pt, 17% on Pd"], "r²SCAN+rVV10 with spin–orbit coupling": ["0.04: filled", "0.60: empty", "1.21 (×2): empty"]}, "nearest_atoms": ["Pd 0.00 -1.07 -0.07", "P 0.00 1.07 0.86", "Pt -1.84 2.15 -0.06", "Pt 1.84 2.15 -0.06", "Se 1.83 -2.12 1.26", "Se -1.83 -2.12 1.26", "Se 1.85 0.00 -1.35", "Se -1.85 0.01 -1.35", "Se 0.00 -3.28 -1.37", "Se 0.00 3.24 -1.36", "Se 3.67 1.09 1.27", "Se -3.67 1.09 1.27", "Se -1.84 4.26 1.27", "Se 1.84 4.26 1.27", "Pt 1.85 -4.26 -0.01", "Pt -1.85 -4.26 -0.01", "Pt 3.69 -1.05 -0.03", "Pt -3.69 -1.05 -0.03"]}, {"charge": -1, "method": "HSE06", "net_spin_μB": 0, "structure": "One Pd lies 0.05 Å along the normal from a site of Pt, with 1 P at 2.39 Å and 5 Se at 2.47 (×2), 2.50 (×2) and 2.65 Å. One P lies 0.21 Å inwards from a site of Se, with 2 Pt at 2.37 Å and 1 Pd at 2.39 Å. The two sites are 2.50 Å apart. The Pd and the P are 2.38 Å apart.", "Bader_charges_e": ["Pd +0.19", "P +0.23"], "one_electron_levels_in_the_gap_eV": {"HSE06": ["0.17: filled, 79% on Se, 13% on Pt, 6% on P", "0.22: filled, 76% on Se, 13% on Pt, 8% on P", "0.45: filled, 55% on Se, 27% on P, 13% on Pt, 6% on Pd"], "r²SCAN+rVV10 with spin–orbit coupling": ["0.01 (×2): filled", "0.21 (×2): filled", "0.33 (×2): filled"]}, "charge_correction_eV": 0.75, "nearest_atoms": ["Pd 0.00 -1.05 -0.10", "P 0.00 1.05 1.03", "Pt -1.81 2.11 -0.08", "Pt 1.81 2.11 -0.08", "Se 1.82 -2.12 1.24", "Se -1.82 -2.12 1.24", "Se -1.84 0.00 -1.37", "Se 1.84 0.00 -1.37", "Se 0.00 -3.35 -1.41", "Se 0.00 3.20 -1.38", "Se 3.65 1.06 1.24", "Se -3.65 1.06 1.24", "Se -1.83 4.23 1.24", "Se 1.83 4.23 1.24", "Pt 3.68 -1.07 -0.05", "Pt -3.68 -1.07 -0.05", "Pt 1.84 -4.27 -0.02", "Pt -1.84 -4.27 -0.02"]}], "run_times": ["r²SCAN+rVV10 single point in our DFT code (36 atoms): 16 s on 4 vCPUs (AMD EPYC).", "r²SCAN+rVV10 rough relaxations of the search, up to eight in turn, in our DFT code, 17 runs (36 atoms): 45 to 1,587 s each on 4 vCPUs (AMD EPYC 9755).", "relaxations with a learned potential, and not DFT (36 atoms): 5 s on one shared H100.", "r²SCAN+rVV10 single point in our DFT code, 5 runs (75 atoms): 33 to 206 s each on 16 vCPUs (AMD EPYC, AMD EPYC 9755).", "r²SCAN+rVV10 relaxation in our DFT code, 6 runs (75 atoms): 122 to 298 s each on 16 vCPUs (AMD EPYC 9755).", "HSE06 single point in our DFT code (75 atoms): 15 s on one H200.", "HSE06 relaxation in our DFT code, 9 runs (75 atoms): 11 to 24 s each on one H100.", "HSE06 search for a lower electronic state in our DFT code, 3 runs (75 atoms): 27 to 46 s each on one H100.", "r²SCAN+rVV10 search for a lower electronic state in our DFT code, 3 runs (75 atoms): 453 to 799 s each on 16 vCPUs (AMD EPYC 9755).", "screened hybrid single point in our DFT code (75 atoms): 23 s on one H200.", "screened hybrid single point with a search for a lower electronic state in our DFT code, 3 runs (75 atoms): 40 to 89 s each on one H100.", "rev-vdW-DF2 single point in our DFT code (75 atoms): 21 s on 16 vCPUs (AMD EPYC).", "rev-vdW-DF2 relaxation with a search for a lower electronic state in our DFT code, 3 runs (75 atoms): 81 to 248 s each on 16 vCPUs (AMD EPYC 9755).", "r²SCAN+rVV10 spin–orbit single point in our DFT code (75 atoms): 12 s on one H100.", "r²SCAN+rVV10 spin–orbit single point with a search for a lower electronic state in our DFT code, 3 runs (75 atoms): 19 to 34 s each on one H100."]}